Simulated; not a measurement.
{"formula": "SiCH2Cl3", "space_group": "P2_1/c", "property": "spin–orbit splittings at the band edges", "method": {"name": "r²SCAN with spin–orbit coupling", "program": "dft", "known_error": "In our tests on 11 semiconductors with no atom heavier than tellurium, r²SCAN's split-off energies were typically 5% under the measured ones (in Carrier and Wei, arXiv:cond-mat/0403409), while its gaps are usually too narrow, and its spin splittings have had only one test against measurement (Sakano et al., arXiv:1205.3005)."}, "notes": ["The bands, and so the gap, were made self-consistent with spin–orbit coupling, with no atom moved.", "The crystal has an inversion, which with time reversal keeps every level twofold, so no band's spins are split.", "Coordinates of k are in the reciprocal axes of the conventional cell.", "The remaining notes are on the crystal's structure and ground state.", "In a crystal of molecules, the gap in r²SCAN+rVV10 was typically 35 to 45% narrower than by G₀W₀ in our tests."], "structure": {"cell": {"a": 6.087, "b": 9.312, "c": 11.007, "beta": 122.64}, "sites": [["Si", "4e", 0.1979, 0.1592, 0.3415], ["C", "4e", 0.3637, 0.0199, 0.4831], ["H", "4e", 0.2355, 0.5743, 0.9468], ["H", "4e", 0.3736, 0.0603, 0.5795], ["Cl", "4e", 0.1646, 0.6989, 0.1981], ["Cl", "4e", 0.1603, 0.0967, 0.1538], ["Cl", "4e", 0.4033, 0.1534, 0.9019]], "relaxed_in": "r²SCAN+rVV10", "starting_structure": "a measured one from the Crystallography Open Database"}, "values": {"r²SCAN_gap_without_the_coupling_eV": 6.13, "r²SCAN_gap_with_the_coupling_eV": 6.13, "valence_top_at": "zone-boundary point k = (0.5, 0, 0)", "conduction_bottom_at": "Γ", "valence_spin_splitting_meV": 0, "valence_spin_splitting_coefficient_α_eV_Å": 0, "conduction_spin_splitting_meV": 0, "conduction_spin_splitting_coefficient_α_eV_Å": 0}, "ground_state": {"method": "r²SCAN+rVV10", "program": "dft", "energy_above_hull_meV_per_atom": 8, "magnetic_order": "none"}, "notes_on_the_results": {"notes": ["Without the coupling, neither edge is a threefold level that lies clear of the other bands, so no split-off energy is given."]}, "run_times": {"this_property": ["r²SCAN single point (28 atoms, 16 k-points): 13 s on 4 vCPUs (AMD EPYC).", "r²SCAN single point (28 atoms, 72 k-points): 8 s on 16 vCPUs (AMD EPYC).", "r²SCAN single point with band energies, 2 runs (28 atoms, 16 k-points): 8 s (bands at 27 k-points) and 10 s (bands at 57 k-points) on 16 vCPUs (AMD EPYC).", "r²SCAN+SOC single point with band energies (28 atoms, 16 k-points, with a search for the band edges over many further k-points): 17 s on 16 vCPUs (AMD EPYC).", "Together these used 12 vCPU-minutes."]}}